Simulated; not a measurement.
{"formula": "ZrS2", "space_group": "P-3m1", "property": "electronic permittivity and Born charges", "method": {"name": "HSE06 perturbation theory, with the ions held, on the structure from r²SCAN+rVV10", "program": "dft", "known_error": "In our tests of HSE06 on 19 crystals without moments, the electronic permittivity was typically 2% from the measured one, and at worst 35% too low."}, "notes": ["The indices and the reflectance, at normal incidence, hold well below the gap and above the vibrations, and the polarisability is by Clausius and Mossotti's relation. A single permittivity is a mean over directions, and the single index and the reflectance follow from the mean electronic permittivity. The principal indices are listed lowest first, and the birefringence is their spread.", "Tensors have x along a and y in the plane of a and b, and a Born tensor is that of the atom at its site's listed position, with a row for each direction of the field.", "The structure's stability wasn't tested in HSE06.", "The remaining notes are on the crystal's structure and ground state.", "A crystal with this formula and space group has been made, but this one began from another, predicted structure, and needn't have the same arrangement of atoms.", "The gap in r²SCAN+rVV10 is typically 20 to 30% too narrow, by our tests."], "caution": "Some of these results are doubtful; see the notes after them.", "values": {"electronic_permittivity": 7.34, "refractive_index": 2.71, "principal_refractive_indices": [2.185, 2.937, 2.937], "birefringence": 0.752, "reflectance_below_the_gap": 0.212, "electronic_polarisability_Å3_per_formula_unit": 11.1, "electronic_permittivity_tensor": [[8.63, 0, 0], [0, 8.63, 0], [0, 0, 4.77]], "born_charges_e": [{"site": "Zr", "mean": 5.06, "tensor": [[6.6, 0, 0], [0, 6.6, 0], [0, 0, 1.98]]}, {"site": "S", "mean": -2.53, "tensor": [[-3.3, 0, 0], [0, -3.3, 0], [0, 0, -0.99]]}]}, "measured": ["Measured: electronic permittivity 9.23 (CdI2 type, in the basal plane, 298 K, infrared reflectance).", "Measured: electronic permittivity 9.23 (in the basal plane, infrared reflectivity).", "Measured: refractive index 3.14 (at 589 nm, middle principal value)."], "structure": {"cell": {"a": 3.674, "c": 5.862}, "sites": [["Zr", "1a", 0, 0, 0], ["S", "2d", "1/3", "2/3", 0.2461]], "relaxed_in": "r²SCAN+rVV10", "starting_structure": "a guess, made by putting other elements into another crystal's structure, and relaxing or resizing it with learned potentials"}, "ground_state": {"method": "r²SCAN+rVV10", "program": "dft", "energy_above_hull_meV_per_atom": 0, "magnetic_order": "none"}, "notes_on_the_results": {"notes": ["Where the gap without exact exchange is narrow or closed, as it is here, HSE06's electronic permittivity can be far off.", "The remaining notes are on the crystal's structure and ground state.", "The crystal's relaxation began in space group P-3m1 with 9 atoms in the primitive cell, and ended within 0.03 Å of a smaller cell in that group."]}, "run_times": {"this_property": ["HSE06 single point (3 atoms, 75 k-points): 6 s on 16 vCPUs (AMD EPYC).", "HSE06 DFPT permittivity and Born charges with their ground state (3 atoms, 75 k-points, 600-point k-mesh for the field's response in a reduced basis, 1,152-point k-mesh for the sum of the electric susceptibility, 32-point k-mesh for the exact exchange in that response): 2.4 min on 16 vCPUs (AMD EPYC).", "Together these used 39 vCPU-minutes."]}}